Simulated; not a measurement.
{"film": "amorphous InGaZnO₄ of low density (4.75 g/cm³)", "atoms_in_a_cell": {"In": 24, "Ga": 24, "Zn": 24, "O": 96}, "method": "Plane-wave PAW calculations in our DFT code, on periodic amorphous cells of about 72 metal atoms, which a learned potential quenched and r²SCAN relaxed. The other methods are single points there, and the nuclei are at rest. DD-PBE0 has 1/ε∞ of exact exchange, and HISS is a double range-separated hybrid. DD-RSH-CAM has Thomas and Fermi's range here, counting the d shells, which isn't fitted to ε(q) as the published method's is. In the gaps that share is 0.337 and that range 1.24 Å⁻¹, while for ε∞ DD-PBE0's share is 1.11 over r²SCAN's ε∞ of the cell. The structures are from the one k-point (¼, ¼, ¼), and the levels and masses from a 2×2×2 mesh that includes Γ. Permittivities are by perturbation theory, with the field on a shifted 2×2×2 mesh. The middle of the smooth cutoff is at 540 eV, or 510 in the hybrids and 570 in TASK, and the ageing's trials were at 330.", "film's_making": "The film is modelled by 8 cubic, periodic and stoichiometric cells of 168 atoms, with no surface and no hydrogen of their own. A learned potential cooled each from a melt, at 10 K/ps from 1,900 to 700 K, in a swollen box that it then released, which left it less dense, with wider voids. r²SCAN relaxed the cells to zero pressure, though a cube keeps a shear stress of about 1 GPa, and aged them: it put a vacancy (neutral, and +2) or a proton at each O, or a hydride beside each metal atom, relaxed, undid that and relaxed again, and kept any form that was over 0.04 eV lower with no O–O or metal–metal bond. A wider search can still find lower ones. A sputtered or ALD film isn't made so, and its structure may differ.", "definitions": "The gap is from the highest filled level to the lowest empty one. The former is a localised tail state, so it isn't a Tauc gap. An edge's zero is the electrostatic potential within 0.5 Å of the O nuclei, less the free atom's, as a mean. It depends on the PAW datasets, so only changes between films in one method mean anything. Those aren't band offsets, since the zero moves with O's neighbours, as a core level does. The mass is the mean of three at the conduction band's minimum, with no carriers. The ions' part is harmonic and at fixed strain, and one soft mode can raise it greatly, so a film's is its cells' median. A metal atom is bonded to each O within 2.65 Å for In, 2.4 for Ga and 2.5 for Zn. The number of atoms that a state is spread over is the inverse of the sum of their shares' squares. Bragg strength is the mean of the three largest |⟨exp(ik·r)⟩|², and crystal-like atoms are counted by Steinhardt's q₆, each for the more ordered of the cations and the anions. A cell that passed 0.35 or 25% was dropped.", "known_errors": "In one cell of InGaZnO₄, Γ alone gave gaps within 0.05 eV (1.1%) of this mesh's in r²SCAN, TASK, HSE06, PBE0, DD-RSH-CAM and G₀W₀, and finer meshes raised r²SCAN's ε∞ by 0.4%. G₀W₀'s gap there, at Γ, was 21% wider from HSE06 than from r²SCAN. Before any ageing, eight cells of InGaZnO₄ that were three times as large had mean gaps at Γ 11 ± 4% narrower in r²SCAN and 7 ± 2% in HSE06 than eight of this size (with standard errors). So the gap isn't converged in size, probably since a larger cell holds a deeper tail state. In r²SCAN those cells were 1.3 ± 0.8% denser, and their mean bonds 0.1 to 0.2% longer. For ten cells drawn at random across the films, r²SCAN in VASP (at 600 eV, with its own PAW datasets) gave gaps at Γ 1.2 to 2.7% narrower than our DFT code's, and pressures of 0.8 to 1.1 GPa, which our DFT code's stiffnesses turn into 0.8 to 1.2% more volume. With harder datasets, at 750 eV and Γ alone, one of them had −0.6 GPa.", "lab_check": "Against measured films, r²SCAN's densities of InGaZnO₄, In₂O₃ and Ga₂O₃ were 2.3% off and the peaks of six bond lengths 0.9% (root mean squares), within our bars of 5 and 2%. Ten measured gaps, of eight compositions from In:Ga:Zn 1:0:1 to Ga₂O₃, were compared with the nearest of ours. On average HSE06's were 21% too narrow, which misses our bar of 15%, r²SCAN's 56%, TASK's 25% and those of G₀W₀ on r²SCAN 6%, while HISS's were 8% too wide, DD-PBE0's 9% and DD-RSH-CAM's 34%. A measured gap is an extrapolated onset, which leaves out the tail states that set these. HSE06's changes with composition were off by 18% of the measured changes (0.14 eV), within our bar of 50%. With no bar set, for InGaZnO₄ and Ga₂O₃ the root of DD-PBE0's ε∞ was 3 to 5% under the refractive index at 620 to 980 nm, and that ε∞ with the ions' part was 1 and 10% over the static permittivity. The masses and edges weren't checked.", "network_in_r²SCAN": {"percent_of_atoms_by_their_number_of_bonds": {"In": {"4": 12, "5": 71, "6": 17}, "Ga": {"4": 90, "5": 10}, "Zn": {"3": 12, "4": 83, "5": 4}, "O": {"2": 0, "3": 73, "4": 27}}, "bonds'_quartiles_Å": {"In–O": [2.084, 2.124, 2.194], "Ga–O": [1.828, 1.851, 1.884], "Zn–O": [1.916, 1.969, 2.026]}, "percent_of_linked_polyhedra_that_share": {"a corner": 82, "an edge": 18, "a face": 0}, "radius_of_a_cell's_widest_void_to_the_nuclei_Å": 4.1, "Bragg_strength": 0.15, "percent_of_crystal-like_atoms": 1, "mean_Bader_charges_e": {"In": 1.93, "Ga": 1.94, "Zn": 1.31, "O": -1.29}}, "edge_states_in_HSE06": {"highest_filled": {"atoms_that_it_is_spread_over": 10, "percent_on": {"In": 2, "Ga": 1, "Zn": 12, "O": 84}}, "lowest_empty": {"atoms_that_it_is_spread_over": 141, "percent_on": {"In": 23, "Ga": 11, "Zn": 14, "O": 52}}}, "warnings_on_these_values": ["permittivities: soft_polar_mode (in 6 of 8 cells)"], "values": {"gap, in eV": {"mean": {"r²SCAN": 1.49, "TASK": 2.47, "HSE06": 2.61, "HISS": 3.47, "DD-PBE0": 4.15, "DD-RSH-CAM": 4.91, "G₀W₀ on r²SCAN": 3.23}, "standard_deviation_over_cells": {"r²SCAN": 0.18, "TASK": 0.2, "HSE06": 0.16, "HISS": 0.19, "DD-PBE0": 0.17, "DD-RSH-CAM": 0.15, "G₀W₀ on r²SCAN": 0.14}}, "valence edge against a reference at the O atoms, in eV": {"mean": {"r²SCAN": -10.13, "TASK": -10.6, "HSE06": -10.96, "HISS": -11.97, "DD-PBE0": -12.01, "DD-RSH-CAM": -12.82}, "standard_deviation_over_cells": {"r²SCAN": 0.14, "TASK": 0.16, "HSE06": 0.13, "HISS": 0.15, "DD-PBE0": 0.13, "DD-RSH-CAM": 0.11}}, "conduction edge against a reference at the O atoms, in eV": {"mean": {"r²SCAN": -8.64, "TASK": -8.13, "HSE06": -8.35, "HISS": -8.5, "DD-PBE0": -7.86, "DD-RSH-CAM": -7.9}, "standard_deviation_over_cells": {"r²SCAN": 0.04, "TASK": 0.04, "HSE06": 0.04, "HISS": 0.05, "DD-PBE0": 0.05, "DD-RSH-CAM": 0.05}}, "electron's effective mass, in m₀": {"mean": {"r²SCAN": 0.307, "TASK": 0.372, "HSE06": 0.329}, "standard_deviation_over_cells": {"r²SCAN": 0.009, "TASK": 0.012, "HSE06": 0.009}}, "optical permittivity ε∞": {"mean": {"r²SCAN": 3.38, "DD-PBE0": 2.97}, "standard_deviation_over_cells": {"r²SCAN": 0.08, "DD-PBE0": 0.07}}, "ions' part of the static permittivity": {"median": {"r²SCAN": 5.0}, "standard_deviation_over_cells": {"r²SCAN": 0.4}}, "density, in g/cm³": {"mean": {"r²SCAN": 4.75}, "standard_deviation_over_cells": {"r²SCAN": 0.12}}, "mean In–O bond, in Å": {"mean": {"r²SCAN": 2.15}, "standard_deviation_over_cells": {"r²SCAN": 0.006}}, "mean Ga–O bond, in Å": {"mean": {"r²SCAN": 1.864}, "standard_deviation_over_cells": {"r²SCAN": 0.008}}, "mean Zn–O bond, in Å": {"mean": {"r²SCAN": 1.982}, "standard_deviation_over_cells": {"r²SCAN": 0.005}}, "mean number of bonds of In": {"mean": {"r²SCAN": 5.05}, "standard_deviation_over_cells": {"r²SCAN": 0.08}}, "mean number of bonds of Ga": {"mean": {"r²SCAN": 4.1}, "standard_deviation_over_cells": {"r²SCAN": 0.07}}, "mean number of bonds of Zn": {"mean": {"r²SCAN": 3.92}, "standard_deviation_over_cells": {"r²SCAN": 0.04}}, "mean number of bonds of O": {"mean": {"r²SCAN": 3.27}, "standard_deviation_over_cells": {"r²SCAN": 0.03}}}, "ageing_in_r²SCAN": {"trials": 4663, "of_which_lowered_the_cell": 73, "lower_forms_taken": 54, "each_cell's_fall_in_energy_eV": [0.53, 1.84, 4.31, 2.1, 0.93, 1.63, 1.14, 0.53], "like_trials_afterwards_at_random_sites": 192, "falls_of_over_0.04_eV_in_those": []}, "note_on_the_runs": "A run of the ageing, or of its test, holds dozens to hundreds of relaxations, of which only the longest gives the steps and atoms below. A figure in a warning there is one run's.", "run_times": ["anneals by molecular dynamics, and relaxations with a learned potential, and not DFT, 7 runs (168 atoms): 103 to 1,117 s each on one shared H100.", "r²SCAN relaxation of the atoms and the volume, in our DFT code, 21 runs (168 atoms): 9 to 16 s each on one H200.", "r²SCAN relaxations that age the cell, in our DFT code, 19 runs (167 to 169 atoms): 159 to 1,221 s each on one H200.", "permittivities by perturbation theory, in r²SCAN and then DD-PBE0, in our DFT code, 8 runs (168 atoms): 216 to 245 s each on one H200.", "single points in r²SCAN, TASK, HSE06, HISS, DD-PBE0, DD-RSH-CAM, with the search for lower states, in our DFT code, 8 runs (168 atoms): 213 to 275 s each on one H200.", "G₀W₀ on r²SCAN, in our DFT code, 8 runs (168 atoms): 41 to 51 s each on one H200.", "effective masses by perturbation theory, in r²SCAN, TASK and HSE06, in our DFT code, 8 runs (168 atoms): 25 to 30 s each on one H200.", "r²SCAN relaxations that test the cell's ageing, in our DFT code, 8 runs (167 to 169 atoms): 88 to 137 s each on one H200."]}